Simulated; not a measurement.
{"formula": "CsAgDyCl5", "space_group": "C2/c", "property": "effective masses", "method": {"name": "r²SCAN+rVV10 without spin–orbit coupling or phonons, as the bare bands' conductivity masses, averaged over each edge's carriers at 300 K", "program": "Our DFT code and BoltzTraP2 26.3.1", "known_error": "We have no test with 4f electrons in the core, and in our tests against HSE06 with spin–orbit coupling, r²SCAN's mean masses were 8% off for the electrons of 12 semiconductors and 13% off for the holes of nine, which were mostly too light."}, "notes": ["A carrier's mass is the harmonic mean over directions.", "The distance to the next band is the least at one k-point, among the states within 0.1 eV of the edge.", "A density-of-states mass gives the effective density of states at 300 K, and can lie under the conductivity mass where a band isn't parabolic.", "Real 4f levels, which are left out, can lie within the gap, and then take the place of a band edge.", "The remaining notes are on the crystal's structure and ground state.", "Dy is calculated as trivalent, with its 4f electrons held in the core, so their moment and levels are left out. Its PAW file is pslibrary's, regenerated with an added f projector that was set by agreement with VASP.", "r²SCAN+rVV10 puts Cu's and Ag's filled d levels too high, so such a compound's gap is typically 1 to 2 eV too narrow, and can close."], "structure": {"cell": {"a": 8.486, "b": 12.283, "c": 9.925, "beta": 106.17}, "sites": [["Cs", "4e", 0, 0.3491, 0.25], ["Ag", "4e", 0, 0.6723, 0.25], ["Dy", "4a", 0, 0, 0], ["Cl", "4e", 0, 0.0705, 0.25], ["Cl", "8f", 0.0984, 0.1961, 0.5866], ["Cl", "8f", 0.1932, 0.4352, 0.9557]], "relaxed_in": "r²SCAN+rVV10", "starting_structure": "a calculated one from the Alexandria database"}, "values": {"electron_mass_mₑ": 0.6, "electron_masses_by_direction_mₑ": {"at 8° from [101]": 0.44, "along b": 0.6, "at 17° from [10−1]": 0.94}, "electron_density_of_states_mass_mₑ": 0.6, "effective_density_of_conduction_states_at_300_K_per_cm3": 1.2e+19, "conduction_bottom_at": "Γ", "distance_to_the_next_conduction_band_eV": 0.58, "hole_mass_mₑ": 2.5, "hole_masses_by_direction_mₑ": {"at 5° from the normal to the bc plane": 1.7, "along b": 2.6, "at 5° from c": 4.1}, "hole_density_of_states_mass_mₑ": 2.2, "effective_density_of_valence_states_at_300_K_per_cm3": 8e+19, "valence_top_at": "Γ", "distance_to_the_next_valence_band_eV": 0.11}, "ground_state": {"method": "r²SCAN+rVV10", "program": "our DFT code", "energy_above_hull_meV_per_atom": 61, "magnetic_order_without_4f_moments": "none"}, "run_times": {"this_property": ["Our DFT code, r²SCAN+rVV10 single point with band energies, 5 runs (16 atoms, 18 k-points): from 11 s (bands at 39 k-points) to 36 s (bands at 184 k-points) on 16 vCPUs (Intel Xeon), summing to 2.2 min.", "BoltzTraP2, band interpolation and Boltzmann transport (16 atoms, 5 bands, 371 irreducible k-points): 3 s on 4 vCPUs (Intel Xeon).", "Together these used 35 vCPU-minutes."]}}